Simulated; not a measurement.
{"series": "on bare W(110): WCl₅ loses one Cl after another, the first as it arrives from the gas", "what_changes": "the number of ligands already lost", "about": "These values are gathered from the members' own records, and the series may have further members that aren't given here. A pair of members is compared in the methods that have both. The methods disagree on it if two put it in opposite orders, each by more than any stated margin, and it's otherwise too close to tell if one is within that margin. Signs are counted likewise. A percentage is null where the mean size is within the margin. Agreement between methods doesn't show that they're right.", "quantities": [{"quantity": "the largest rise on the whole way from the reactants to the products, any desorption included, in eV", "methods_and_checks": [{"for": ["0"], "about": "Plane-wave PAW DFT on slabs in the DFT code, with no zero-point terms. A learned potential proposed the structures, r²SCAN+rVV10 converged them, and any other method is a single point on those. This sort of step missed our check against measurements. Against 10 barriers from the gas to the dissociation of H₂, CH₄ and NH₃ on elemental metals, derived from experiments, r²SCAN+rVV10 was off by 0.34 eV on average (55% of their mean size), and too low in 9. Of 24 differences over 0.3 eV between those cases, r²SCAN+rVV10 had the right sign in 24, and was off by 0.26 eV (35%) on average. Most of the references are for a rigid face, where ours relaxes. That of H₂ on Ru is on the way in from the gas, where ours is a later saddle. No precursor was checked. RPBE has no dispersion term, so can put a state that dispersion binds, as it does a large adsorbed molecule, far too high. The methods' agreement is therefore also counted without it."}, {"for": ["1"], "about": "Plane-wave PAW DFT on slabs in the DFT code, with no zero-point terms. A learned potential proposed the structures, r²SCAN+rVV10 converged them, and any other method is a single point on those. This sort of step hasn't been checked against measurements. Where 17 of our saddles' energies from the gas were set against experiments, mostly for small molecules on silicon and metals, r²SCAN+rVV10 was off by 0.38 eV on average (70% of their mean size), and too low in 16. On the same structures the error was 0.30 eV (55%) in rev-vdW-DF2, 0.28 eV (51%) in RPBE. RPBE has no dispersion term, so can put a state that dispersion binds, as it does a large adsorbed molecule, far too high. The methods' agreement is therefore also counted without it."}], "members": [{"member": "0", "note": "No saddle was found.", "r²SCAN+rVV10": 0.0}, {"member": "1", "note": "Its own record lists a doubt.", "r²SCAN+rVV10": 0.0, "rev-vdW-DF2": 0.01, "RPBE": 0.01}]}, {"quantity": "the reaction energy, in eV", "methods_and_checks": [{"for": ["0"], "about": "Plane-wave PAW DFT on slabs in the DFT code, with no zero-point terms. A learned potential proposed the structures, r²SCAN+rVV10 converged them, and any other method is a single point on those. This sort of step missed our check against measurements. Against 10 barriers from the gas to the dissociation of H₂, CH₄ and NH₃ on elemental metals, derived from experiments, r²SCAN+rVV10 was off by 0.34 eV on average (55% of their mean size), and too low in 9. Of 24 differences over 0.3 eV between those cases, r²SCAN+rVV10 had the right sign in 24, and was off by 0.26 eV (35%) on average. Most of the references are for a rigid face, where ours relaxes. That of H₂ on Ru is on the way in from the gas, where ours is a later saddle. No precursor was checked. RPBE has no dispersion term, so can put a state that dispersion binds, as it does a large adsorbed molecule, far too high. The methods' agreement is therefore also counted without it."}, {"for": ["1"], "about": "Plane-wave PAW DFT on slabs in the DFT code, with no zero-point terms. A learned potential proposed the structures, r²SCAN+rVV10 converged them, and any other method is a single point on those. This sort of step hasn't been checked against measurements. Where 17 of our saddles' energies from the gas were set against experiments, mostly for small molecules on silicon and metals, r²SCAN+rVV10 was off by 0.38 eV on average (70% of their mean size), and too low in 16. On the same structures the error was 0.30 eV (55%) in rev-vdW-DF2, 0.28 eV (51%) in RPBE. RPBE has no dispersion term, so can put a state that dispersion binds, as it does a large adsorbed molecule, far too high. The methods' agreement is therefore also counted without it."}], "members": [{"member": "0", "r²SCAN+rVV10": -7.04, "rev-vdW-DF2": -6.5, "RPBE": -4.14}, {"member": "1", "note": "Its own record lists a doubt.", "r²SCAN+rVV10": 0.07, "rev-vdW-DF2": 0.16, "RPBE": 0.15}], "agreement": {"margin": 0.03, "all methods but RPBE": {"on_each_member's_sign": {"agree": 2, "disagree": 0}, "on_each_pair's_order": {"agree": 1, "disagree": 0}}, "all methods": {"on_each_member's_sign": {"agree": 2, "disagree": 0}, "on_each_pair's_order": {"agree": 1, "disagree": 0}}, "rev-vdW-DF2 against r²SCAN+rVV10": {"on_each_member's_sign": {"agree": 2, "disagree": 0}, "on_each_pair's_order": {"agree": 1, "disagree": 0}, "mean_difference": 0.315, "mean_absolute_difference_as_percent_of_the_mean_size": 8.9, "mean_absolute_difference_in_changes_between_members_as_percent_of_their_mean_size": 6.3}, "RPBE against r²SCAN+rVV10": {"on_each_member's_sign": {"agree": 2, "disagree": 0}, "on_each_pair's_order": {"agree": 1, "disagree": 0}, "mean_difference": 1.49, "mean_absolute_difference_as_percent_of_the_mean_size": 41.9, "mean_absolute_difference_in_changes_between_members_as_percent_of_their_mean_size": 39.7}}}]}